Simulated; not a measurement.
{"formula": "Li5La5Si4N12", "space_group": "P-4b2", "property": "point defect", "of": {"defect": "La vacancy", "site": ["La", "2d", 0, 0.5, 0.5]}, "method": {"name": "r²SCAN supercell at one k-point, searched from several starting structures in PBEsol, corrected for its size, and set against HSE06's band edges", "program": "VASP 6.6.1, with our DFT code for the band edges and the permittivity, and pydefect 0.10.1 for the correction"}, "notes": ["The remaining notes are on the crystal's structure and ground state.", "The gap in r²SCAN is typically 20 to 30% too narrow, by our tests."], "caution": "Some of these results are doubtful; see the notes after them.", "values": {"host_band_gap_eV": 3.54, "stable_charges": null, "transition_levels": [{"charges": "-1/-2", "above_valence_band_eV": null, "below_conduction_band_eV": null}, {"charges": "-2/-3", "above_valence_band_eV": 1.26, "below_conduction_band_eV": 2.27}], "formation_energy_with_fermi_level_at_valence_band_top_eV": {"-1": null, "-2": 8.2, "-3": 9.47}, "formation_energy_with_fermi_level_in_mid_gap_eV": 4.16, "growth_for_these_energies": {"favours_the_defect": "most", "chemical_potentials_from_elements_at_0_K_eV": {"La": -2.38}, "in_equilibrium_with": ["N₂ gas at 1000 K and 1 bar", "solid Li₂SiN₂ from our own calculations", "solid LiSi₂N₃ from the Materials Project"]}, "opposite_growth": {"chemical_potentials_from_elements_at_0_K_eV": {"La": -0.73}, "in_equilibrium_with": ["solid LaN from our own calculations", "solid Li₂₁Si₅ from the Materials Project", "solid Li₁₂La₁₁Si₁₆ (structure by analogy)"], "adds_to_formation_energy_eV": 1.65}, "unpaired_electrons": {"-1": 2, "-2": 1, "-3": 0}}, "structure": {"cell": {"a": 11.043, "c": 5.586}, "sites": [["Li", "2c", 0, 0.5, 0], ["Li", "8i", 0.1153, 0.293, 0.1443], ["La", "2d", 0, 0.5, 0.5], ["La", "8i", 0.1178, 0.8773, 0.2672], ["Si", "8i", 0.1105, 0.7323, 0.7628], ["N", "4g", 0.2128, 0.7128, 0], ["N", "4h", 0.1722, 0.6722, 0.5], ["N", "8i", 0.0301, 0.3325, 0.8051], ["N", "8i", 0.1062, 0.8909, 0.734]], "relaxed_in": "r²SCAN", "starting_structure": "a calculated one from the Materials Project"}, "ground_state": {"method": "r²SCAN", "program": "our DFT code", "energy_above_hull_meV_per_atom": 0, "magnetic_order": "none"}, "notes_on_the_results": {"notes": ["Charges from +3 to −3 were calculated, in a supercell of 104 atoms whose images lie 11.2 Å apart. There, at one mean-value k-point, away from Γ, VASP relaxed 41 defect structures with PBEsol, and then, with r²SCAN, the best at each charge that the defect held. A relaxation stops, often at its first step in the second functional, once it is predicted to gain under 4 meV more in the first or 8 meV in the second, and that gain is counted. One that runs out of steps may have up to 50 meV left. The size correction (after Kumagai and Oba) uses a static permittivity of 17.3 to 18.5 by axis. Of two sites it is on the one that is lowest at a charge of −3, by 0.09 eV in PBEsol. Its other charges were started only there, and on another site its levels may differ.", "Aligned by the mean electrostatic potential, HSE06's valence-band top lies 0.54 eV below r²SCAN's, and its conduction-band bottom 0.11 eV above r²SCAN's, whose gap is 2.89 eV with the supercell's settings. Unless it is said below, a deep level stays put while those edges move, so its depth changes by that edge's shift.", "It isn't clear whether one of its orbitals shifts with a band edge from r²SCAN to HSE06, which leaves its donor level and its acceptor level unsettled.", "At a charge of −3, its 6 nearest N (at first 2.54 to 2.69 Å away) move about 0.2 Å outwards, and its 2 nearest Li (at first 2.79 Å away) move about 0.3 Å inwards. At a charge of −2, with one unpaired electron and 65% of the atoms' spin on six N, its 6 nearest N (at first 2.54 to 2.69 Å away) move about 0.2 Å outwards, and its 2 nearest Li (at first 2.79 Å away) move about 0.3 Å inwards. At a charge of 0, with three unpaired electrons and 59% of the atoms' spin on four N, its 6 nearest N (at first 2.54 to 2.69 Å away) move about 0.1 Å outwards, and its 2 nearest Li (at first 2.79 Å away) move about 0.35 Å inwards. At a charge of +3, one N atom nearby moves 1.7 Å, and then has 1 N at 1.45 Å, while one other N atom moves 1.7 Å, and 4 atoms have between them formed 2 N–N bonds of 1.46 Å.", "At a charge of +1 it or the atoms near it can rearrange, but the best such structure that was found misses being stable by 0.18 eV where it comes nearest: one N atom nearby moves 1.7 Å, and then has 1 N at 1.41 Å.", "At a charge of 0 the defect can capture an electron from the conduction-band bottom, which frees 2.07 eV. Its luminescence isn't settled, since its level (0/−1) turns on whether one of its orbitals moves with a band edge, which is in doubt, so these numbers are only for information. The atoms then move, by 1.5 amu^½ Å in mass-weighted distance, and give 0.42 eV to phonons, so the emission peaks at 1.65 eV. Of that relaxation, 0.20 eV is the correction for the cell's size, mostly for the ions' polarisation beyond it. The motion and its forces are only those within the cell. By the forces that set off that motion, the phonons' mean energy is 51 meV, and so the Huang–Rhys factor is 8.2. That makes the band 0.34 eV wide at half its height in the cold, and 0.40 eV at 300 K. The two states' parabolas cross 1.6 eV up, which is the classical barrier to capture without light. Any error in HSE06's gap passes into these energies. This capture is at the level (0/−1), 1.47 eV above the valence-band top and 2.07 eV below the conduction-band bottom. That isn't among the levels above, since the state at a charge of −1 misses being stable by 0.45 eV where it comes nearest. In that state, with two unpaired electrons and 66% of the atoms' spin on six N, its 6 nearest N (at first 2.54 to 2.69 Å away) move about 0.15 Å outwards, and its 2 nearest Li (at first 2.79 Å away) move about 0.3 Å inwards.", "At a charge of +3 at least one starting structure didn't settle, or rearranged the whole cell, and is left out. At a charge of −1 or above, the vacancy's holes can bond the anions around it in many ways. So further starting structures brought those anions together, or moved one towards the empty site. The most promising new structures, if any, were also relaxed in r²SCAN, and count where it finds them clearly lower. A still lower one isn't ruled out. Much of the conduction-band bottom lies on La, whose 4f levels r²SCAN misplaces, so the defect's levels are less sure than usual.", "The energy at a charge of +3 turns on whether one of its orbitals shifts with a band edge from r²SCAN to HSE06, so neither that nor its levels are settled. The closed shell at a charge of +1 came out unstable beside a stable open one, from whose structure it wasn't started. So a lower form or spin of it may have been missed, and its energy and levels aren't settled. The charge −1 misses being stable by 0.45 eV. But its hole is taken to move with the valence-band top from r²SCAN to HSE06, which adds 0.54 eV, while those at 0 aren't, in much the same structure. So it may be stable, and its energy and levels aren't settled. With the Fermi level at the valence-band top, Li on La's site and a distant vacancy of Li together cost 1.1 eV less, so there this vacancy may turn into such a pair. Whether a charge more positive than −1 is stable isn't known, since that turns on an energy that this method can't give.", "These numbers aren't settled, and are only for information. The charges that came out stable are +3, 0, −2 and −3. With the Fermi level at the valence-band top, the formation energy came out at 5.97 eV at a charge of +3, 6.33 eV at +2, 6.28 eV at +1, 6.16 eV at 0 and 7.63 eV at −1. Counted from the valence-band top, the runs put the level (+3/0) at 0.06 eV and the level (0/−2) at 1.02 eV.", "N₂ is taken as no richer than at 1000 K and 1 bar, and all else is at 0 K. With the Fermi level less than 0.38 eV below the conduction-band bottom its energy is below zero, so it would form until it had pushed the Fermi level back.", "The size correction reaches 1.7 eV, so the energy at a charge of −3 is less sure. The depth of the level (−2/−3) is nearly all the valence-band top's move to HSE06's and the size correction, so it may in truth be shallow. Each charge's spin was chosen at a k-point that splits degenerate levels, and in PBEsol unless another came close there, so a higher one may be the true one. Only the nearest neighbours are listed, so longer bonds may be left out. HSE06 often makes so wide a gap too narrow, by a few tenths of an eV or, in the widest, by over 2 eV, so levels may lie further from one edge or both than is given, and one just inside the true gap may be missed. The edges' error also passes into the formation energies of charged states, and of those with a shallow or localised carrier."], "on_the_method": {"known_error": "This sort of defect wasn't checked systematically, but donors' levels deeper than 0.1 eV were 0.4 eV from measured ones on average, and anion vacancies' 0.6 eV; formation energies were 0.5 eV off for Schottky and Frenkel pairs, nearly all in halides, and a like calculation of neutral oxygen vacancies was 0.8 eV off."}}, "run_times": {"this_property": ["Our DFT code, r²SCAN single point (52 atoms, 12 k-points): 20 s on 4 vCPUs (Intel Xeon).", "Our DFT code, HSE06 single point with band energies (52 atoms, 12 k-points, bands at 2 k-points): 3.7 min on 32 vCPUs (Intel Xeon).", "Our DFT code, r²SCAN single point with band energies (52 atoms, 32 k-points, bands at 4 k-points): 20 s on 16 vCPUs (Intel Xeon).", "Our DFT code, r²SCAN DFPT Γ-point phonons, permittivity and Born charges with their ground state (52 atoms, 24 k-points, further k-points of its own for the field's response): 1.8 min on 16 vCPUs (AMD EPYC).", "pydefect, finite-size charge corrections, 53 runs: 2 to 5 s each on 4 vCPUs, summing to 2.3 min.", "Its runs, timed or not, include those on the perfect crystal, and any on an element, but not those behind its hull of competing phases."]}}